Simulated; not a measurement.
{"formula": "Ac4Ti4O11", "space_group": "Pm", "property": "electric field gradients and quadrupole couplings", "method": {"name": "r²SCAN+U (U = 1.4 eV on Ti)", "program": "dft", "known_error": "In our tests on 74 crystals, none a known magnet or with a U, 83 quadrupole couplings lay typically 10% from the measured ones, but small ones can be far off, and in four salts with nearly degenerate d orbitals Fe's Mössbauer splittings were mostly 1.6 to 3 times too large."}, "notes": ["The gradients are for atoms at rest. Vzz is the tensor's principal value of largest size. A coupling is the size of eQVzz/h, for the isotope's tabulated quadrupole moment Q (Stone, IAEA, INDC(NDS)-0833, 2021). A site's number counts its element's sites in the structure's order.", "The gradients are those of the magnetic state, whose order, uneven filling of the orbitals or slight distortion can give a site a gradient or an asymmetry that the structure's symmetry forbids. Where it makes a site's atoms differ, the largest is given. An NQR line leaves out the hyperfine field of that order, which would split it.", "The values leave out spin–orbit coupling.", "The remaining notes are on the crystal's structure and ground state.", "r²SCAN+U can choose the wrong magnetic order, or give one to a crystal that really has none.", "A U can give moments to a compound with one d electron that really has none, as it does the metal SrVO₃, and VO₂, whose ions really pair."], "caution": "Some of these results are doubtful; see the notes after them.", "values": {"sites": {"Ac1": {"Vzz_1e21_V_per_m2": -17.6, "asymmetry": 0.47}, "Ac2": {"Vzz_1e21_V_per_m2": 20.0, "asymmetry": 0.88}, "Ac3": {"Vzz_1e21_V_per_m2": 28.0, "asymmetry": 0.42}, "Ac4": {"Vzz_1e21_V_per_m2": 20.2, "asymmetry": 0.41}, "Ti1": {"Vzz_1e21_V_per_m2": 1.79, "asymmetry": 0.71, "Vzz_axis": "at 33° to its shortest bond (to O)", "isotope": "49Ti", "quadrupole_coupling_size_MHz": 10.7, "highest_NQR_line_MHz": 2.17}, "Ti2": {"Vzz_1e21_V_per_m2": 5.46, "asymmetry": 0.77, "Vzz_axis": "at 36° to its shortest bond (to O)", "isotope": "49Ti", "quadrupole_coupling_size_MHz": 32.6, "highest_NQR_line_MHz": 6.54}, "O1": {"Vzz_1e21_V_per_m2": 1.63, "asymmetry": 0.84, "isotope": "17O", "quadrupole_coupling_size_MHz": 1.01, "highest_NQR_line_MHz": 0.274}, "O2": {"Vzz_1e21_V_per_m2": 0.68, "asymmetry": 0.31, "isotope": "17O", "quadrupole_coupling_size_MHz": 0.423, "highest_NQR_line_MHz": 0.125}, "O3": {"Vzz_1e21_V_per_m2": -1.13, "asymmetry": 0.44, "isotope": "17O", "quadrupole_coupling_size_MHz": 0.701, "highest_NQR_line_MHz": 0.203}, "O4": {"Vzz_1e21_V_per_m2": 0.42, "asymmetry": 0.76, "isotope": "17O", "quadrupole_coupling_size_MHz": 0.26, "highest_NQR_line_MHz": 0.072}, "O5": {"Vzz_1e21_V_per_m2": -0.81, "asymmetry": 0.35, "isotope": "17O", "quadrupole_coupling_size_MHz": 0.501, "highest_NQR_line_MHz": 0.147}, "O6": {"Vzz_1e21_V_per_m2": -0.97, "asymmetry": 0.91, "isotope": "17O", "quadrupole_coupling_size_MHz": 0.599, "highest_NQR_line_MHz": 0.161}, "O7": {"Vzz_1e21_V_per_m2": 1.06, "asymmetry": 0.97, "isotope": "17O", "quadrupole_coupling_size_MHz": 0.658, "highest_NQR_line_MHz": 0.175}}}, "structure": {"cell": {"a": 5.673, "b": 8.106, "c": 5.705, "beta": 90.64}, "sites": [["Ac", "1a", 0, 0, 0], ["Ac", "1a", 0.5005, 0, 0.5025], ["Ac", "1b", 0.0529, 0.5, 0.0056], ["Ac", "1b", 0.5446, 0.5, 0.4951], ["Ti", "2c", 0.0252, 0.2553, 0.4996], ["Ti", "2c", 0.5265, 0.2508, 0.9994], ["O", "1a", 0.0255, 0, 0.4419], ["O", "1a", 0.5318, 0, 0.0559], ["O", "1b", 0.5241, 0.5, 0.942], ["O", "2c", 0.2392, 0.2262, 0.7715], ["O", "2c", 0.3114, 0.2711, 0.2717], ["O", "2c", 0.7407, 0.2238, 0.7257], ["O", "2c", 0.8111, 0.2823, 0.2276]], "relaxed_in": "r²SCAN+U (U = 1.4 eV on Ti)", "starting_structure": "a calculated one from the Open Quantum Materials Database"}, "ground_state": {"method": "r²SCAN+U", "program": "dft", "energy_above_hull_meV_per_atom": 39, "magnetic_order": "antiferromagnetic"}, "notes_on_the_results": {"notes": ["We haven't compared a gradient at Ac1, Ac2, Ac3 and Ac4 with measurement, so the known error doesn't cover it.", "Where the asymmetry is near 1, Vzz's sign and axis say little.", "The remaining notes are on the crystal's structure and ground state.", "The lowest calculated mixture of competing phases rests on the fitted energy of Ti, with which that metal's compounds are usually off by 0.1 eV for each of its atoms, and seldom by over 0.3. Alloys and other metal-rich compounds of Ti are left out in r²SCAN+U, and one of them might lower the mixture.", "The electrons with a U may settle in several states, and this is the lowest that a search found in this cell."]}, "run_times": {"this_property": ["r²SCAN+U single point with electric field gradients, 2 runs (19 atoms, spin-polarised): 11 min (350 k-points) and 17 min (720 k-points) on 16 vCPUs (Intel Xeon)."]}}